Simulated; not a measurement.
{"film": "amorphous La₂Si₂O₇", "guest": "Ni", "charge": "0", "method": "Plane-wave PAW DFT in our DFT code, at Γ, in fixed periodic cells with one added atom of the guest. Many starts were proposed by a learned potential, and r²SCAN found every structure here, with a cutoff of 330 eV, coarse grids and a held total spin. Energies are single points at those structures, with a free spin and the program's search for lower electronic states, in r²SCAN, r²SCAN+rVV10 and PBEsol at 570 eV, and in HSE06 and DD-PBE0 at 510 eV. (The cutoffs are smooth, and the program's warnings quote their upper ends, 10% higher.) Another method may prefer another site, spin or path than r²SCAN's. DD-PBE0 is PBE0 with 1/ε∞ of exact exchange, here 0.31. A full shell with a wide gap was tested for a magnetic state only in r²SCAN. There is no spin–orbit coupling, and no thermal or zero-point term. A cell's highest filled and lowest empty Kohn–Sham levels are given where they lie at the guest, shifted for its images, which can put them outside the gap.", "cells": "The film is modelled by 6 periodic cells, with no surface, which were chosen from 8 for a low energy, a wide gap and few dangling bonds. First the learned potential PET-MAD-S 1.6 quenched them from the melt at a median rate of about 70 K/ps, with springs to keep hot anions from pairing. r²SCAN, in an earlier build of our DFT code, then aged each by keeping whichever of over 100 local disturbances lowered it, and r²SCAN+rVV10 relaxed it to zero stress. This record uses 2 of them.", "check_against_measurements": "This film and charge haven't been checked. In the method's main check, which it missed, singly charged ions' barriers in SiO₂ and As₂Se₃ were about a quarter too low. Six looser comparisons were from 56% too low to 31% too high, and four disputed or doubtful measurements were missed by factors of 2 to 9.", "known_errors": "Cells' barriers scatter by a median 21% of their mean. A missed chain leaves a barrier too high, and a missed site too low. Searched twice as hard from another seed, 11 barriers under 2.8 eV moved by a mean of 7% (37% at worst). Higher ones are usually too high: 11 moved by a mean of 12% (39% at worst), mostly downwards. The RPA, at r²SCAN's structures, differed from 113 full shells' barriers by a mean of 4%, and VASP's r²SCAN from 14 barriers by 1%. In cells four times as large, 9 barriers at charge +1 moved by a mean of 1.4%, and 3 other saddles weren't found again. Real films have rarer and deeper traps, and other defects, than a few small cells do.", "film_alone": {"atoms_in_a_cell": {"La": 20, "O": 70, "Si": 20}, "density_g_per_cm3": 4.71, "r²SCAN_permittivity_at_Γ_as_a_median_of_three_cells": {"static": 13.55, "optical": 3.24}, "gap_at_Γ_eV": {"r²SCAN": 4.78, "r²SCAN+rVV10": 4.72, "PBEsol": 4.19, "HSE06": 6.01, "DD-PBE0": 7.32}}, "definitions": "A cell's barrier is the highest top on the lowest chain of hops found that takes the guest from its lowest site to a site at least 10 Å away, and counts from the lowest site. The search, in r²SCAN, pulled the guest from the low sites in many directions, ran elastic bands between some of them, converged the saddles that mattered, and relaxed to both sides of each. The other methods were run only at the first site and r²SCAN's one or two highest tops, so they can miss their own highest. It's that atom's own barrier, with no field and no other defect. The charge is the whole cell's, and the barrier has no correction for its images. The film's strain energy is that of its atoms as they stand, with the guest taken away, over the untouched film. Its lasting change compares the last site with the first, each emptied and relaxed. Two of the film's atoms count as bonded up to 0.33 Å over their covalent radii's sum, unless both are Si, Ge, B or P and they share two or more N, O or C neighbours. A bond is listed as broken or made only if their distance also changes by over 0.5 Å, and a metal's contacts with metals, Si or Ge aren't listed.", "this_charge's_mean_energy_over_the_stablest_at_mid-gap_eV": {"r²SCAN": 1.4, "HSE06": 2.21}, "methods_spread_percent_of_r²SCAN's": 14, "methods_agree_on_the_cells'_order": true, "rates": {"about": "log₁₀ of the rate a second of such a move, from each method's mean barrier, with an assumed prefactor of 10¹³ a second, no field, and the film and the charge unchanged. An error of 0.2 eV is 1.5 powers of ten at 400 °C.", "100 °C": {"r²SCAN": -11.6, "r²SCAN+rVV10": -11.9, "PBEsol": -9.6, "HSE06": -12.3, "DD-PBE0": -13.1, "r²SCAN's_slowest_and_fastest_cells": [-11.8, -11.4]}, "400 °C": {"r²SCAN": -0.6, "r²SCAN+rVV10": -0.8, "PBEsol": 0.5, "HSE06": -1.0, "DD-PBE0": -1.4, "r²SCAN's_slowest_and_fastest_cells": [-0.7, -0.5]}}, "by_cell": {"cell 1": {"search": "160 pulls and 5 bands met 96 sites and 22 converged saddles, in 5,058 force calls, of which the last 3,761 gained little or nothing.", "r²SCAN": {"first_site": {"film's_bonds_changed": {"broken": {"La–O": 2}, "made": {"La–O": 2}}, "neighbours_Å": "O 1.80, O 1.85, La 2.56", "guest's_Bader_charge_e": 0.22, "cell's_moment_μB": 0, "highest_filled_level": {"over_the_film's_valence_edge_eV": 2.67, "share_on_the_guest": 0.83}, "film's_strain_energy_eV": 0.72, "atoms_within_3.6_Å_of_the_guest_xyz": "O -0.75 0.52 1.55; O 0.53 -1.02 -1.45; La 1.08 2.10 -0.98; O 2.73 -1.34 0.55; O -2.98 0.09 -0.99; La -2.59 1.80 0.79; La 1.27 -3.05 -0.04; La 0.98 1.78 2.61; Si 0.92 -1.21 -2.98; O -0.50 3.23 0.80; La -1.91 -1.47 2.36; O -0.36 -3.01 1.55; O -1.00 2.09 -2.66"}, "highest_top": {"distance_from_the_lowest_site_Å": 2.3, "film's_bonds_changed_since_then": {"broken": {"La–O": 4}, "made": {"La–O": 3}}, "neighbours_Å": "O 1.90, O 1.91, La 2.12", "guest's_Bader_charge_e": 0.43, "cell's_moment_μB": 0, "highest_filled_level": {"over_the_film's_valence_edge_eV": 2.02, "share_on_the_guest": 0.82}, "film's_strain_energy_eV": 2.2, "atoms_within_3.6_Å_of_the_guest_xyz": "O 0.63 1.33 1.20; O 1.47 -0.38 -1.16; La -2.02 -0.43 -0.50; O 0.48 -2.36 0.78; La 2.84 0.66 0.51; La -0.92 0.55 2.83; Si 1.32 -0.86 -2.65; O -1.46 -2.59 -1.31; O -2.74 -0.80 1.69; O -2.50 1.87 1.13; Si 1.46 -2.27 2.03; O 0.43 2.70 -1.99; O 2.53 -1.06 2.11"}, "hops": [{"top_eV": 1.44, "neighbours_at_the_top_Å": "O 1.97, O 2.09, O 2.29, La 2.45, La 2.54", "next_site_eV": 1.07, "neighbours_there_Å": "O 1.86, O 1.92, O 2.43, La 2.58, La 2.72, La 2.73", "guest_moves_Å": 2.5, "film's_largest_move_Å": 0.3, "lesser_sites_passed": 1}, {"top_eV": 1.81, "neighbours_at_the_top_Å": "O 1.90, O 1.91, La 2.12", "next_site_eV": 0.25, "neighbours_there_Å": "O 1.82, O 1.86, La 2.79", "guest_moves_Å": 3.1, "film's_largest_move_Å": 1.1}, {"top_eV": 1.77, "neighbours_at_the_top_Å": "O 1.95, O 2.12, O 2.38, O 2.39, La 2.49, La 2.83", "next_site_eV": 1.06, "neighbours_there_Å": "O 1.83, O 1.87, O 2.39, La 2.72, La 2.76, La 2.82", "guest_moves_Å": 3.2, "film's_largest_move_Å": 1.0, "lesser_sites_passed": 1}, {"top_eV": 1.64, "neighbours_at_the_top_Å": "O 1.88, O 1.96, La 2.26, O 2.46", "next_site_eV": 0.82, "neighbours_there_Å": "O 1.87, O 1.88, La 2.41", "guest_moves_Å": 2.6, "film's_largest_move_Å": 0.5, "lesser_sites_passed": 1}, {"top_eV": 1.2, "neighbours_at_the_top_Å": "O 1.88, O 2.10, O 2.43, La 2.46", "next_site_eV": 0.7, "neighbours_there_Å": "O 1.88, O 1.94, La 2.64", "guest_moves_Å": 1.2, "film's_largest_move_Å": 0.6}, {"top_eV": 1.23, "neighbours_at_the_top_Å": "O 1.96, O 2.29, O 2.33, La 2.58", "next_site_eV": 1.17, "neighbours_there_Å": "O 2.00, O 2.03, La 2.48", "guest_moves_Å": 1.2, "film's_largest_move_Å": 0.5}], "film's_bonds_changed_at_the_end": {"broken": {"La–O": 2}, "made": {"La–O": 2}}, "lasting_change_in_the_film_eV": 0.0}}, "cell 2": {"search": "13 paths that a learned potential proposed, 446 pulls and 18 bands met 205 sites and 77 converged saddles, in 15,454 force calls, of which the last 3,739 gained little or nothing.", "r²SCAN": {"lowest_site": {"film's_bonds_changed": "none", "neighbours_Å": "O 1.80, O 1.90, La 2.71", "guest's_Bader_charge_e": 0.14, "cell's_moment_μB": 0, "highest_filled_level": {"over_the_film's_valence_edge_eV": 2.44, "share_on_the_guest": 0.82}, "film's_strain_energy_eV": 0.34, "atoms_within_3.6_Å_of_the_guest_xyz": "O -0.23 1.75 -0.36; O 0.43 -1.85 0.10; La -0.45 0.60 -2.60; Si 0.53 -2.38 -1.44; O -0.34 -0.64 2.86; La 2.86 -1.09 0.25; O 1.71 -1.49 -2.09; La -1.37 -2.31 1.56; O 2.98 1.29 -0.27; O -0.78 -2.14 -2.35; La -2.41 2.43 0.28; Si 0.97 0.07 3.40; O -2.59 -2.39 -0.49"}, "highest_top": {"distance_from_the_lowest_site_Å": 3.8, "film's_bonds_changed_since_then": "none", "neighbours_Å": "O 1.94, O 2.13, O 2.38, La 2.57, La 3.23", "guest's_Bader_charge_e": 0.27, "cell's_moment_μB": 0, "highest_filled_level": {"over_the_film's_valence_edge_eV": 3.06, "share_on_the_guest": 0.82}, "film's_strain_energy_eV": 0.43, "atoms_within_3.6_Å_of_the_guest_xyz": "O 0.08 -1.73 0.86; O -1.90 0.93 -0.26; O 2.03 1.21 -0.25; Si -2.08 -0.22 -1.43; La 1.78 -0.21 1.84; O -0.85 -0.37 -2.47; O -0.48 0.36 2.75; La -2.09 -1.06 1.65; O -2.28 -1.67 -0.72; La -0.20 -2.87 -1.14; O 2.39 -1.56 -1.27; O 0.61 2.46 -1.90; Si 1.60 2.73 -0.62; La 1.63 0.13 -2.78"}, "hops": [{"top_eV": 1.41, "neighbours_at_the_top_Å": "O 1.90, O 2.08, La 2.25, O 2.33", "next_site_eV": 0.84, "neighbours_there_Å": "O 1.82, O 1.82, La 2.44, La 2.81", "guest_moves_Å": 2.7, "film's_largest_move_Å": 0.5, "lesser_sites_passed": 1}, {"top_eV": 1.83, "neighbours_at_the_top_Å": "O 1.94, O 2.13, O 2.38, La 2.57, La 3.23", "next_site_eV": 0.99, "neighbours_there_Å": "O 1.82, O 1.88, La 2.67", "guest_moves_Å": 3.7, "film's_largest_move_Å": 0.7, "lesser_sites_passed": 2}, {"top_eV": 1.62, "neighbours_at_the_top_Å": "O 1.89, O 2.18, O 2.25, La 2.60", "next_site_eV": 1.12, "neighbours_there_Å": "O 1.85, O 1.86", "guest_moves_Å": 2.5, "film's_largest_move_Å": 0.8, "lesser_sites_passed": 1}, {"top_eV": 1.82, "neighbours_at_the_top_Å": "O 1.89, O 1.91, La 2.32, La 2.65", "next_site_eV": 1.07, "neighbours_there_Å": "O 1.85, O 1.92, La 2.52, La 2.96", "guest_moves_Å": 3.4, "film's_largest_move_Å": 0.7, "lesser_sites_passed": 2}, {"top_eV": 1.48, "neighbours_at_the_top_Å": "O 1.90, O 2.19, O 2.22, La 2.70, La 2.70", "next_site_eV": 0.55, "neighbours_there_Å": "O 1.85, O 1.87, La 2.74, La 2.86", "guest_moves_Å": 1.9, "film's_largest_move_Å": 1.2, "lesser_sites_passed": 2}, {"top_eV": 1.44, "neighbours_at_the_top_Å": "O 1.90, O 2.06, O 2.50, La 2.61, La 3.07", "next_site_eV": 1.41, "neighbours_there_Å": "O 1.91, O 1.95, La 2.56, La 3.29", "guest_moves_Å": 1.4, "film's_largest_move_Å": 0.8}], "film's_bonds_changed_at_the_end": {"broken": {"La–O": 1}, "made": {"La–O": 2}}, "lasting_change_in_the_film_eV": 0.0}}}, "run_times": ["further relaxations at one charge, in r²SCAN at the searches' cutoff, in our DFT code, 2 runs (111 atoms): 87 to 102 s each on one H100.", "a stretch of the search for hops, in r²SCAN at the searches' cutoff, in our DFT code, 4 runs (111 atoms): 457 to 908 s each on one H100.", "single points in r²SCAN, with the search for lower states, in our DFT code, 6 runs (110 to 111 atoms): 185 to 1,053 s each on 8 vCPUs (AMD EPYC 9755).", "single points in r²SCAN, then r²SCAN+rVV10, then PBEsol, with the search for lower states, in our DFT code, 6 runs (111 atoms): 306 to 410 s each on 8 vCPUs (AMD EPYC 9755).", "single points in HSE06, then DD-PBE0, with the search for lower states, in our DFT code, 6 runs (111 atoms): 40 to 56 s each on one H100.", "relaxations of the film with the guest taken out, in r²SCAN at the searches' cutoff, in our DFT code, 2 runs (110 atoms): 230 to 339 s each on 4 vCPUs (AMD EPYC 9755).", "searches for saddles and their ends with a learned potential, and not DFT, 2 runs (111 atoms): 585 to 645 s each on one shared H100.", "saddles from proposed paths, in r²SCAN at the searches' cutoff, in our DFT code (111 atoms): 269 s on one H100.", "bands that could complete a lower chain, in r²SCAN at the searches' cutoff, in our DFT code, 2 runs (111 atoms): 25 to 44 s each on one H100."]}